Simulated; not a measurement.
{"formula": "Pd4Bi3", "space_group": "I4/mmm", "property": "Bader charges", "method": {"name": "r²SCAN, with Bader's analysis of the density", "program": "our DFT code", "known_error": "In our tests on over 100 crystals, our DFT code's and VASP's mean charges of an element differed by 0.01 e in the median, and by about 0.3 e at most, in perchlorates, where our DFT code's match a calculation with all the electrons."}, "notes": ["Sites are numbered by element in the order of the structure's list, and are given only where an element's atoms differ by 0.05 e or more.", "A Bader charge is not an oxidation state: in a salt it's usually smaller, and in an alloy it also counts how the atoms share the space.", "Our own script averages the atoms' charges, and gives any maximum of the density on a bond between two like atoms of a non-metal or metalloid to those atoms.", "Electrons between the atoms, as in an electride, count as an atom's unless the density has a maximum there.", "The values leave out spin–orbit coupling."], "structure": {"cell": {"a": 3.567, "c": 22.155}, "sites": [["Pd", "4e", 0, 0, 0.2832], ["Pd", "4e", 0, 0, 0.4218], ["Bi", "2a", 0, 0, 0], ["Bi", "4e", 0, 0, 0.1541]], "relaxed_in": "r²SCAN", "starting_structure": "a calculated one from the Alexandria database"}, "values": {"mean_charges_e": {"Pd": -0.33, "Bi": 0.44}, "charges_of_unlike_sites_e": {"Bi1": 0.34, "Bi2": 0.48}, "mean_basin_volumes_Å3": {"Pd": 18.7, "Bi": 22.1}}, "ground_state": {"method": "r²SCAN", "program": "our DFT code", "energy_above_hull_meV_per_atom": 85, "magnetic_order": "none"}, "run_times": {"this_property": ["Our DFT code, r²SCAN single point with Bader charges (7 atoms, 675 k-points): 21 s on 4 vCPUs (AMD EPYC)."]}}